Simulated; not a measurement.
{"material": "bilayer Sb₂S₂O", "family": "bilayers of layered halides, oxides and other crystals", "design": {"layer": "Sb2S2O"}, "joint": "bilayer Sb₂S₂O", "method": "Two layers in vacuum, at 0 K, with their atoms and lattice relaxed in r²SCAN+rVV10 (PAW, 500 eV, and 700 eV for the lattice). They are also pressed up to 1.2 Å closer and relaxed again, and the lower minimum is kept. Stiffnesses are those between the layers' centres of mass, with each plane of atoms free to move as a whole, and that for shear is the mean of two directions. The parted layers keep the joint's lattice. Where a crystal has two unlike gaps that alternate, only one is calculated. Band gaps are found on a k-mesh, where any spin–orbit shift is r²SCAN's, and any shift to HSE06 is interpolated from a mesh that may be coarser. Energies and forces have no spin–orbit coupling or dipole correction. No other stacking, magnetic order or charge-density wave is sought.", "check_against_measurements": {"summary": "The gap was compared with those of 43 bulk crystals (Crystallography Open Database), 36 of them with halogens outermost. On the 40 that gave a value it was 0.02 Å too wide on average, and 0.11 Å off in a change between two of them, against 1.0 Å for predicting none. Only three had gaps under 2 Å, which came out about 0.16 Å too narrow, and without them the error is 0.09 Å against 0.46. All but one had at most 8 atoms in a layer's cell, as only half of the list does. The comparison leaves out hydroxides, which are unchecked, and five layers with pnictogens outermost that had been compared earlier, one of which was 1.1 Å wider than its bulk crystal. The stiffnesses were compared with 13 crystals' each, nearly all from a bulk crystal's elastic constants or vibrations, which needn't be a bilayer's. A change in the shear stiffness was off by a factor of 2.3, against 2.7 for predicting none, and one in the normal stiffness by a factor of 2.6, which is no better than predicting none. Without that same pnictogen the factors are 1.5 and 1.9. The work of separation is unchecked.", "properties": {"gap between the layers": {"bar": "met", "least_change_taken_as_resolved": "0.35 Å"}}, "failed": {"normal stiffness": "an error in a change of 0.96 in the logarithm, against a bar of 0.25 and 0.88 for predicting no change"}}, "start": "The layers began as they lie in a library's structure of the crystal, in space group 2, which a learned potential had relaxed. Their gap began at 2.11 Å. Once relaxed, they were pressed 1.1 Å closer and relaxed again, which led to the same energy, within 0.002 J/m².", "spins": "The calculation has no spin polarisation.", "k_mesh": [7, 6], "values": {"normal_stiffness_GPa_per_nm": 77.3, "breathing_mode_per_cm": 40.6, "breathing_mode_share_of_rigid_motion": 0.91, "shear_stiffness_GPa_per_nm": 20.4, "shear_modes_per_cm": [18.4, 23.3], "gap_between_outermost_nuclei_angstrom": 2.031, "nearest_atoms": "S–S", "nearest_distance_angstrom": 3.56, "work_of_separation_J_per_m2": 0.359, "rigid_pull_angstrom_and_J_per_m2": [[-0.361, 0.0748], [-0.181, 0.0156], [-0.001, 0.0], [0.179, 0.0107], [0.359, 0.0359], [0.539, 0.0679], [0.719, 0.1019], [0.899, 0.1349], [1.079, 0.1655]], "one_layer_as_it_lies_in_the_joint": {"method": "HSE06 plus r²SCAN's spin–orbit shift", "band_gap_eV": 2.68}, "bilayer": {"method": "HSE06 plus r²SCAN's spin–orbit shift", "band_gap_eV": 2.38}}, "structure_before_relaxing": {"lattice_angstrom": [[8.2378, 0.0, 0.0], [-4.1262, 10.4564, 0.0], [0.0, 0.0, 25.92]], "symbols": ["Sb", "S", "S", "S", "S", "S", "Sb", "Sb", "Sb", "Sb", "Sb", "S", "S", "S", "Sb", "O", "O", "Sb", "O", "O", "Sb", "S", "S", "S", "S", "S", "Sb", "Sb", "Sb", "Sb", "Sb", "S", "S", "S", "Sb", "O", "O", "Sb", "O", "O"], "positions_angstrom": [[2.084, 9.236, 8.777], [-0.12, 0.554, 9.155], [4.233, 0.541, 9.141], [4.196, 7.166, 8.6], [1.937, 8.793, 11.19], [-0.106, 7.103, 8.426], [-0.039, 0.578, 11.628], [4.087, 0.098, 11.554], [4.111, 5.887, 10.778], [-2.029, 8.756, 8.704], [-0.002, 5.942, 10.653], [1.974, 2.168, 11.731], [6.276, 2.231, 11.906], [-1.947, 8.78, 11.177], [2.06, 3.447, 9.554], [2.076, 5.403, 10.158], [4.095, 3.931, 10.173], [6.173, 3.392, 9.679], [-2.078, 5.319, 10.381], [0.01, 4.015, 9.95], [4.143, 8.114, 14.366], [-2.188, 9.888, 14.743], [2.166, 9.875, 14.73], [-1.983, 6.044, 14.189], [3.996, 7.671, 16.779], [1.953, 5.98, 14.014], [-2.106, 9.912, 17.216], [2.019, 9.432, 17.143], [6.17, 4.765, 16.366], [0.03, 7.634, 14.292], [2.057, 4.82, 16.241], [4.033, 1.045, 17.32], [0.097, 1.109, 17.494], [0.112, 7.657, 16.765], [4.119, 2.324, 15.142], [4.134, 4.281, 15.747], [6.154, 2.808, 15.762], [-0.006, 2.269, 15.267], [-0.019, 4.197, 15.97], [2.069, 2.892, 15.539]], "layer": [0, 0, 0, 0, 0, 0, 0, 0, 0, 0, 0, 0, 0, 0, 0, 0, 0, 0, 0, 0, 1, 1, 1, 1, 1, 1, 1, 1, 1, 1, 1, 1, 1, 1, 1, 1, 1, 1, 1, 1]}, "structure": {"lattice_angstrom": [[8.1524, 0.0005, 0.0], [-4.0828, 10.2145, 0.0], [0.0, 0.0, 25.92]], "symbols": ["Sb", "S", "S", "S", "S", "S", "Sb", "Sb", "Sb", "Sb", "Sb", "S", "S", "S", "Sb", "O", "O", "Sb", "O", "O", "Sb", "S", "S", "S", "S", "S", "Sb", "Sb", "Sb", "Sb", "Sb", "S", "S", "S", "Sb", "O", "O", "Sb", "O", "O"], "positions_angstrom": [[2.066, 9.041, 8.899], [-0.115, 0.565, 9.29], [4.19, 0.556, 9.287], [4.151, 6.965, 8.749], [1.921, 8.563, 11.271], [-0.103, 6.904, 8.579], [-0.041, 0.601, 11.73], [4.042, 0.1, 11.667], [4.072, 5.748, 10.923], [-2.006, 8.533, 8.811], [-0.006, 5.795, 10.796], [1.96, 2.168, 11.801], [6.202, 2.238, 11.945], [-1.939, 8.574, 11.256], [2.041, 3.388, 9.633], [2.051, 5.288, 10.307], [4.054, 3.844, 10.251], [6.104, 3.339, 9.726], [-2.055, 5.208, 10.498], [0.01, 3.92, 10.033], [4.102, 7.922, 14.254], [-2.152, 9.662, 14.665], [2.14, 9.674, 14.65], [-1.968, 5.853, 14.12], [3.954, 7.467, 16.634], [1.942, 5.784, 13.976], [-2.084, 9.704, 17.11], [1.995, 9.196, 17.022], [6.103, 4.634, 16.288], [0.033, 7.421, 14.191], [2.04, 4.684, 16.195], [3.994, 1.058, 17.172], [0.095, 1.118, 17.342], [0.107, 7.457, 16.631], [4.073, 2.274, 14.998], [4.091, 4.178, 15.67], [6.094, 2.734, 15.614], [-0.002, 2.227, 15.125], [-0.018, 4.102, 15.888], [2.047, 2.813, 15.423]], "layer": [0, 0, 0, 0, 0, 0, 0, 0, 0, 0, 0, 0, 0, 0, 0, 0, 0, 0, 0, 0, 1, 1, 1, 1, 1, 1, 1, 1, 1, 1, 1, 1, 1, 1, 1, 1, 1, 1, 1, 1]}, "run_times": ["r²SCAN+rVV10 relaxation of the lattice in the DFT code, 2 runs (40 atoms): 959 to 1,974 s each on 16 vCPUs (AMD EPYC).", "r²SCAN+rVV10 relaxation, 3 runs (20 to 40 atoms): 60 to 570 s each on 16 vCPUs (AMD EPYC).", "r²SCAN+rVV10 single points, 27 runs (40 atoms): 91 to 1,925 s each on 16 vCPUs (AMD EPYC, Intel Xeon).", "r²SCAN+rVV10 band edges, 4 runs (20 to 40 atoms): 35 to 101 s each on 16 vCPUs (AMD EPYC, Intel Xeon).", "r²SCAN spin–orbit band edges, 2 runs (20 to 40 atoms): 133 to 1,169 s each on 60 vCPUs (AMD EPYC).", "HSE06 band edges, 2 runs (20 to 40 atoms): 364 to 12,892 s each on 16 vCPUs (AMD EPYC, Intel Xeon)."]}